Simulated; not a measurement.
{"formula": "Hf4CAs2N", "space_group": "P-3m1", "property": "electric field gradients and quadrupole couplings", "method": {"name": "r²SCAN", "program": "dft", "known_error": "In our tests on 74 crystals, 83 quadrupole couplings of various elements lay typically 10% from the measured ones, and within 25% four times in five, though small ones can be far off."}, "notes": ["The gradients are for atoms at rest. Vzz is the tensor's principal value of largest size. A coupling is the size of eQVzz/h, for the isotope's tabulated quadrupole moment Q (Stone, IAEA, INDC(NDS)-0833, 2021). A site's number counts its element's sites in the structure's order.", "Spin–orbit coupling is left out, which can move the gradients at and beside Hf. In our tests it moved some heavy elements' by next to nothing, and Bi's in Bi₂Se₃ by over half."], "caution": "Some of these results are doubtful; see the notes after them.", "structure": {"cell": {"a": 3.429, "c": 12.212}, "sites": [["Hf", "2d", "1/3", "2/3", 0.1002], ["Hf", "2d", "1/3", "2/3", 0.4027], ["C", "1a", 0, 0, 0], ["As", "2d", "1/3", "2/3", 0.7464], ["N", "1b", 0, 0, 0.5]], "relaxed_in": "r²SCAN", "starting_structure": "a calculated one from the Open Quantum Materials Database"}, "values": {"sites": {"Hf1": {"Vzz_1e21_V_per_m2": -0.58, "asymmetry": 0.0, "isotope": "177Hf", "quadrupole_coupling_size_MHz": 47.0, "highest_NQR_line_MHz": 10.1}, "Hf2": {"Vzz_1e21_V_per_m2": -1.8, "asymmetry": 0.0, "isotope": "177Hf", "quadrupole_coupling_size_MHz": 147, "highest_NQR_line_MHz": 31.4}, "C": {"Vzz_1e21_V_per_m2": 0.2, "asymmetry": 0.0}, "As": {"Vzz_1e21_V_per_m2": 0.03}, "N": {"Vzz_1e21_V_per_m2": -0.57, "asymmetry": 0.0, "isotope": "14N", "quadrupole_coupling_size_MHz": 0.283, "highest_NQR_line_MHz": 0.212}}}, "ground_state": {"method": "r²SCAN", "program": "dft", "energy_above_hull_meV_per_atom": 95, "magnetic_order": "none"}, "notes_on_the_results": {"notes": ["At As, a coarser mesh of k-points changes the gradient by 95%.", "By Löwdin's projections, As's p orbital along the axis of Vzz holds 1.32 electrons, and the two across it 1.27 each on average. These counts move charge from anions to cations, so they compare only between sites with like neighbours, and to about 0.03 electron. In our tests an imbalance of under 0.2 electron followed the gradient poorly.", "At Hf1, Hf2, C and N, a coarser mesh of k-points may change the gradient by up to a quarter, or by 0.04 × 10²¹ V/m² where it is small.", "At As the asymmetry comes out as 0.00, with Vzz along c, and 75As's coupling and highest NQR line as 0.24 and 0.12 MHz. Only Vzz is given as a value, and it shows only that the gradient is near zero, since in a metal so small a one may be mostly the k-mesh's noise."]}, "run_times": {"this_property": ["r²SCAN single point with electric field gradients, 2 runs (8 atoms): 13 s (1,800 k-points) and 21 s (3,888 k-points) on 16 vCPUs (AMD EPYC).", "r²SCAN single point (8 atoms, 900 k-points): 71 s on 4 vCPUs (Intel Xeon).", "Together these used 14 vCPU-minutes."]}}